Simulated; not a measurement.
{"formula": "AgHgInF6", "space_group": "P4_2nm", "property": "orbital make-up of the electronic states", "method": {"name": "r²SCAN, with Löwdin's projections of the states", "program": "our DFT code", "known_error": "In our tests on 61 crystals, our DFT code and VASP agreed within 0.05 eV on a centre and 1 point on a share nine times in ten, but another choice of orbitals often changes a share by 10 to 60% of itself, and typically moves a centre by 0.1 eV, or by 0.3 for an early metal's d and 0.7 for a metal's p."}, "notes": ["Our DFT code projects the states on free atoms' orbitals, made orthogonal by Löwdin's method, and our own script averages over energy, so counts and shares are approximate.", "A shell's centre is the mean energy of the middle 80% of its filled states, over all its element's atoms, and its marks are the means around their 10% and 90% points. Its count includes its share of the bonds, so a formally empty shell has one too.", "What a shell has below the lowest energy that is counted, as in the 2s bands of N, O and F, is left out, so its count can be short.", "Energies are from the valence-band top, and states are counted down to −12 eV, or −17 for Hg 5d and In 5s. A shell may have gaps between its marks, so its centre is a mean and needn't be a level. Weight in a distant band can pull a mark far out, and the centre too.", "The shares of the highest filled and the lowest empty state are means over any states that are degenerate with them. Those within 0.3 eV can differ, since a flatter band nearby can outweigh that state.", "These states are calculated without spin–orbit coupling, which would split Hg 5d and In 5p.", "The remaining notes are on the crystal's structure and ground state.", "r²SCAN puts Cu's and Ag's filled d levels too high, so such a compound's gap is typically 1 to 2 eV too narrow, and can close."], "caution": "Some of these results are doubtful; see the notes after them.", "values": {"filled_shells": {"Ag 4d": {"electrons_per_atom": 9.9, "centre_eV": -0.73, "lower_mark_eV": -2.3, "upper_mark_eV": -0.1}, "Hg 5d": {"electrons_per_atom": 9.9, "centre_eV": -5.33, "lower_mark_eV": -6.6, "upper_mark_eV": -2.7}, "In 5s": {"electrons_per_atom": 0.4, "centre_eV": -6.68, "lower_mark_eV": -7.3, "upper_mark_eV": -4.2}, "In 5p": {"electrons_per_atom": 0.5, "centre_eV": -4.91, "lower_mark_eV": -6.4, "upper_mark_eV": -2.9}, "F 2p": {"electrons_per_atom": 5.6, "centre_eV": -4.13, "lower_mark_eV": -6.1, "upper_mark_eV": -2.8}}, "shares_within_0.3_eV_of_the_valence_band_top_percent": {"Ag 4d": 82, "F 2p": 15, "the rest": 2}, "shares_within_0.3_eV_of_the_conduction_band_bottom_percent": {"In 5s": 17, "F 2p": 7, "In 5p": 1, "the rest": 76}, "shares_of_the_highest_filled_state_percent": {"Ag 4d": 80, "F 2p": 19, "the rest": 1}, "shares_of_the_lowest_empty_state_percent": {"In 5s": 17, "F 2p": 4, "the rest": 79}}, "structure": {"cell": {"a": 5.212, "c": 10.636}, "sites": [["Ag", "2a", 0, 0, 0], ["Hg", "2a", 0, 0, 0.3319], ["In", "2a", 0, 0, 0.6655], ["F", "4c", 0.1805, 0.1805, 0.5135], ["F", "4c", 0.1936, 0.1936, 0.8092], ["F", "4c", 0.2185, 0.2185, 0.1741]], "relaxed_in": "r²SCAN", "starting_structure": "a calculated one from the Alexandria database"}, "ground_state": {"method": "r²SCAN", "program": "our DFT code", "energy_above_hull_meV_per_atom": 36, "magnetic_order": "none"}, "notes_on_the_results": {"notes": ["The rest of the states lies in shells that aren't named, such as most elements' outer s, or in no orbital, as between the atoms. At the conduction-band bottom it is so large that the named shells are a poor description. Most metals' empty p shells aren't projected on, so their neighbours' counts and shares take in part of that weight."]}, "run_times": {"this_property": ["Our DFT code, r²SCAN single point with density of states (18 atoms, 108 k-points, 726-point k-mesh for the density of states): 31 s on 16 vCPUs (Intel Xeon)."]}}